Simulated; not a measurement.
{"formula": "V4CrPt5", "space_group": "P4/mmm", "property": "relaxed structure and formation energy", "method": {"name": "r²SCAN", "program": "dft", "known_error": "On magnetic metals in our tests, it missed measured formation enthalpies by 0.08 eV per atom and volumes by 2% on average. Its competing phases and elements may have used any of our builds. Put on one zero, their energies agreed within 0.13 meV per atom in nine of ten, but about one magnetic run in fifty ended in another state."}, "notes": ["A learned potential took the relaxation's first steps, and DFT finished it. No distortion of lower symmetry was looked for, except any that an order of spins or orbitals brings, so the crystal may be unstable against one.", "The values with spin–orbit coupling rest on a further run, with no atom moved and the spins started along c. All the others leave it out.", "The hull is built from a list of measured and predicted phases of these elements, in the same method. Most of those were relaxed by a learned potential and then loosely by DFT, which in a few left the potential's cell as it was.", "In our tests the cohesive energies of 22 transition metals missed by 0.4 eV per atom on average, and a compound carries its elements' errors in proportion.", "The states at the Fermi level are averaged over about 0.1 eV.", "A label such as V1 counts that element's sites, in the structure's order.", "The formation energy is relative to bcc V, antiferromagnetic bcc Cr and fcc Pt.", "Our list of phases has no other structure of this formula, so none was compared.", "r²SCAN puts the magnetic metals Cr, Fe and Co too low in energy beside many of their compounds, so one that has been made can seem unstable, most of all where that element is among its competing phases. In our tests, the formation energies of CoSb, Co₂P, Zr₂Co, HfCo₂, FeGe, FeSi and Cr₃Si lay about 0.1 to 0.2 eV per atom above measured ones, but those of Pt's alloys with Cr or Fe (CrPt₃, FePt, FePt₃ and Fe₃Pt) lay about as far below.", "r²SCAN can give a metal moments that are too large, or that the real one lacks, and can choose the wrong order."], "structure": {"cell": {"a": 2.714, "c": 19.326}, "sites": [["V", "2g", 0, 0, 0.1998], ["V", "2g", 0, 0, 0.3999], ["Cr", "1a", 0, 0, 0], ["Pt", "1d", 0.5, 0.5, 0.5], ["Pt", "2h", 0.5, 0.5, 0.1022], ["Pt", "2h", 0.5, 0.5, 0.3003]], "relaxed_in": "r²SCAN", "before_relaxation": {"source": "a calculated one from the Alexandria database", "space_group": "P4/mmm", "cell": {"a": 2.7, "c": 19.479}, "sites": [["V", "2g", 0, 0, 0.1989], ["V", "2g", 0, 0, 0.3996], ["Cr", "1a", 0, 0, 0], ["Pt", "1d", 0.5, 0.5, 0.5], ["Pt", "2h", 0.5, 0.5, 0.0981], ["Pt", "2h", 0.5, 0.5, 0.2991]]}}, "values": {"formation_energy_eV_per_atom": -0.603, "energy_above_hull_meV_per_atom": 35, "cohesive_energy_eV_per_atom": 5.66, "band_gap_eV": 0.0, "states_at_fermi_level_per_eV_per_atom": 0.61, "unenhanced_sommerfeld_coefficient_mJ_per_K2_per_mol_of_atoms": 1.44, "density_g_per_cm3": 14.37, "volume_Å3_per_atom": 14.23, "magnetic_order": "antiferromagnetic", "kind_of_order_is_decided_in_this_method": true, "net_moment_μB_per_formula_unit": 0.0, "formation_energy_with_spin_orbit_eV_per_atom": -0.597, "band_gap_with_spin_orbit_eV": 0.0, "states_at_fermi_level_with_spin_orbit_per_eV_per_atom": 0.61, "dimensions_of_bonding": 3, "is_polar": false, "nearest_neighbours_Å": {"V–Pt": 2.69, "Cr–Cr": 2.71, "Pt–Pt": 2.71, "V–V": 2.71}, "neighbours": {"V1": "8 Pt (4 at 2.69 and 4 at 2.73 Å) and 4 V at 2.71 Å [cuboctahedron]", "V2": "4 V at 2.71 Å and 8 Pt at 2.72 Å [cuboctahedron]", "Cr": "4 Cr at 2.71 Å and 8 Pt at 2.75 Å [cuboctahedron]", "Pt1": "4 Pt at 2.71 Å and 8 V at 2.72 Å [cuboctahedron]", "Pt2": "4 V at 2.69 Å, 4 Pt at 2.71 Å and 4 Cr at 2.75 Å [cuboctahedron]", "Pt3": "4 Pt at 2.71 Å and 8 V (4 at 2.72 and 4 at 2.73 Å) [cuboctahedron]"}, "shortest_distances_of_other_pairs_Å": {"V–Cr": 3.86}, "lowest_mixture_of_other_formulas": [{"formula": "VPt", "space_group": "Pmma", "share_of_atoms": 0.8, "formation_energy_eV_per_atom": -0.678, "structure_is_from": "the Materials Project"}, {"formula": "CrPt", "space_group": "P4/mmm", "share_of_atoms": 0.2, "formation_energy_eV_per_atom": -0.477, "structure_is_from": "the Materials Project"}], "energy_above_that_mixture_meV_per_atom": 35}, "run_times": {"relaxation_and_ground_state": ["The learned potential PET-OMat, first guess at the structure, which DFT may not use (10 atoms): 9 s on 4 vCPUs (AMD EPYC).", "r²SCAN single point, 8 runs (10 atoms, spin-polarised): from 13 s (72 k-points) to 26 s (484 k-points, light settings) on 4 vCPUs (AMD EPYC), summing to 2.8 min.", "r²SCAN single point, 11 runs (spin-polarised): from 12 s (10 atoms, 676 k-points) to 1.9 min (40 atoms, 98 k-points, light settings) on 16 vCPUs (AMD EPYC), summing to 7.4 min.", "r²SCAN relaxation, 5 runs (spin-polarised): from 16 s (10 atoms, 256 k-points, 5 steps) to 62 s (20 atoms, 168 k-points, 8 steps) on 16 vCPUs (AMD EPYC), summing to 2.5 min.", "r²SCAN single point with band energies (20 atoms, 324 k-points, bands at 101 k-points, spin-polarised): 51 s on 16 vCPUs (AMD EPYC).", "r²SCAN single point with density of states (20 atoms, 81 k-points, 648-point k-mesh for the density of states, spin-polarised): 27 s on 16 vCPUs (AMD EPYC).", "r²SCAN+SOC single point with density of states (20 atoms, 81 k-points, 648-point k-mesh for the density of states): 90 s on 16 vCPUs (AMD EPYC).", "Together these used 3.6 vCPU-hours."]}}